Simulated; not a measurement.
{"property": "core-level binding energies and their shifts (XPS)", "molecule": "[Cu(iPr-amd)]2", "molecule_name": "(N,N'-diisopropylacetamidinato)copper dimer", "structure_from": "One conformer of a single free molecule, which r²SCAN+rVV10 in our DFT code relaxed from the learned potential OrbMol's. Some such vapours are largely dimers, and some of these compounds may never have been made.", "definition": "A binding energy is the energy that takes one electron out of that atom's core shell, with the other electrons relaxed and the nuclei held, as in the main line of an X-ray photoelectron spectrum (XPS). It counts from the vacuum level. A shift is this line less the other, so that a positive one is a higher binding energy. Its initial-state part is the change in the depth of the shell's Kohn–Sham level without a hole, and its final-state part is the rest, which is negative where the hole is better screened. Satellites, multiplets and vibrations are left out.", "method": "Plane-wave PAW DFT in VASP 6.6.1, in r²SCAN, HSE06, RPBE and PBEsol, all on that one structure, with a cutoff of 450 eV, real-space projectors, Gaussian smearing of 0.05 eV and a cube 21 Å wide, with the Coulomb kernel cut off. The PAW files are Cu, C, N_GW and H. Each energy is the difference of two self-consistent total energies, with and without the hole (ΔSCF). The hole is spherical and has no spin, and the rest of the core is frozen. The runs have no spin. The electron leaves the molecule. With a hole the bands' fillings are held, with few or no empty bands, so VASP's warnings of too few bands and of their order are expected. The energy is minimised until a step gains under 3 meV, or for at most 40 steps (twice, if those still gain over 30), in PBEsol from the ground state's orbitals, and then in each other functional from the last one's. That aims at the state which grows out of the ground state, though where the hole pulls an empty level down, electrons can drift into it. Charges are Bader's, from critic2, and count the hole's own. They're only a rough guide to a shift, since a hole makes its atom's basin swell, and the border between two atoms of one element moves easily.", "scale": "The calculation gives only differences, so each functional is made to match one measured line of each element, which no shift depends on: Cu 2p3/2 at 932.7 eV from the Fermi level in copper (as given by the X-Ray Data Booklet), with HSE06 made to match r²SCAN on Cu(hfac)(vtms) gas instead; C 1s at 290.84 eV in CH4 gas (as given by Wang and Chong, 2025); N 1s at 405.52 eV in NH3 gas (as given by Jana and Herbert, 2023). ", "known_errors": "Our lab check was on free molecules. r²SCAN missed 90 measured shifts between two gases or two atoms of one by 0.14 eV on average, or 7% of their mean size (HSE06 by 0.16 eV, RPBE by 0.21 eV and PBEsol by 0.17 eV), and by 0.8 at most, and had the right sign in 86 of the 86 of 0.2 eV or more. That met our own marks. It didn't cover all of this molecule's elements. A transition metal's own line in a compound is less sure: r²SCAN missed 6 measured shifts of Ti, Cr, Fe and Co between gases by 0.45 eV on average, or 18% (HSE06 by 0.30 eV). The scale of Cu is set in a metallic crystal, and carries over to other materials less well. On such scales r²SCAN's binding energies of gases were off from measurements by -0.1 to +0.1 eV for Sn, -1.2 to -0.3 eV for Ti, -1.1 to -0.3 eV for Cr, +0.3 to +0.4 eV for Fe and +0.2 to +0.9 eV for Co (at most 0.3%), and no other element was tested. A distance between such a line and another element's has that error too, and shifts between like compounds should be surer. On the molecules by which we chose the PAW files, r²SCAN's shifts differed on average from those of all-electron PySCF, whose whole core relaxes, by 0.09 eV for Cu (16%; 3 molecules; 0.10 eV in the final-state part alone), 0.05 eV for C (1%; 10 molecules; 0.03 eV in the final-state part alone) and 0.04 eV for N (1%; 8 molecules; 0.02 eV in the final-state part alone). A line also depends on its structure: bonds 0.02 Å shorter moved one molecule's Hf 4f by 0.22 eV.", "lines": [{"line": "Cu 2p3/2", "atom": "Cu1", "which_is": "Cu bonded to 2 N", "atoms_like_it_with_itself": 2, "bond_lengths_ang": {"N": [1.86, 1.86]}, "binding_energy_eV": {"r²SCAN": 937.5, "HSE06": 937.54, "RPBE": 937.41, "PBEsol": 937.57}, "shifts": [{"from": "free Cu(hfac)(vtms)'s Cu bonded to 2 O and 2 C", "eV": {"r²SCAN": -2.18, "HSE06": -2.14, "RPBE": -2.14, "PBEsol": -2.14}, "initial-state_part_in_r²SCAN_eV": -2.26, "final-state_part_in_r²SCAN_eV": 0.08}], "in_r²SCAN": {"bader_charge_without_and_with_the_hole_e": [0.51, 1.12]}}, {"line": "C 1s", "atom": "C2", "which_is": "C bonded to 3 H and C", "atoms_like_it_with_itself": 8, "bond_lengths_ang": {"H": [1.09, 1.09, 1.09], "C": [1.53]}, "binding_energy_eV": {"r²SCAN": 289.89, "HSE06": 289.92, "RPBE": 289.84, "PBEsol": 289.92}, "shifts": [{"from": "free CH4's C bonded to 4 H", "eV": {"r²SCAN": -0.95, "HSE06": -0.92, "RPBE": -1.0, "PBEsol": -0.92}, "initial-state_part_in_r²SCAN_eV": 0.09, "final-state_part_in_r²SCAN_eV": -1.04}], "in_r²SCAN": {"bader_charge_without_and_with_the_hole_e": [0.09, -1.05]}}, {"line": "C 1s", "atom": "C3", "which_is": "C bonded to H, N and 2 C", "atoms_like_it_with_itself": 4, "bond_lengths_ang": {"H": [1.09], "N": [1.46], "C": [1.52, 1.53]}, "binding_energy_eV": {"r²SCAN": 290.81, "HSE06": 290.86, "RPBE": 290.71, "PBEsol": 290.89}, "shifts": [{"from": "free CH4's C bonded to 4 H", "eV": {"r²SCAN": -0.04, "HSE06": 0.02, "RPBE": -0.13, "PBEsol": 0.05}, "initial-state_part_in_r²SCAN_eV": 1.31, "final-state_part_in_r²SCAN_eV": -1.35}], "in_r²SCAN": {"bader_charge_without_and_with_the_hole_e": [0.45, -0.72]}}, {"line": "N 1s", "atom": "N4", "which_is": "N bonded to 2 C and Cu", "atoms_like_it_with_itself": 4, "bond_lengths_ang": {"C": [1.33, 1.46], "Cu": [1.86]}, "binding_energy_eV": {"r²SCAN": 402.96, "HSE06": 402.96, "RPBE": 402.88, "PBEsol": 403.17}, "shifts": [{"from": "free NH3's N bonded to 3 H", "eV": {"r²SCAN": -2.56, "HSE06": -2.56, "RPBE": -2.64, "PBEsol": -2.35}, "initial-state_part_in_r²SCAN_eV": -0.06, "final-state_part_in_r²SCAN_eV": -2.5}], "in_r²SCAN": {"bader_charge_without_and_with_the_hole_e": [-1.28, -1.19]}}, {"line": "C 1s", "atom": "C5", "which_is": "C bonded to 2 N and C", "atoms_like_it_with_itself": 2, "bond_lengths_ang": {"N": [1.33, 1.33], "C": [1.51]}, "binding_energy_eV": {"r²SCAN": 291.31, "HSE06": 291.59, "RPBE": 291.07, "PBEsol": 291.32}, "shifts": [{"from": "free CH4's C bonded to 4 H", "eV": {"r²SCAN": 0.47, "HSE06": 0.75, "RPBE": 0.23, "PBEsol": 0.48}, "initial-state_part_in_r²SCAN_eV": 2.31, "final-state_part_in_r²SCAN_eV": -1.84}], "in_r²SCAN": {"bader_charge_without_and_with_the_hole_e": [1.22, -0.17]}}, {"line": "C 1s", "atom": "C6", "which_is": "C bonded to 3 H and C", "atoms_like_it_with_itself": 2, "bond_lengths_ang": {"H": [1.09, 1.09, 1.09], "C": [1.51]}, "binding_energy_eV": {"r²SCAN": 290.34, "HSE06": 290.4, "RPBE": 290.25, "PBEsol": 290.37}, "shifts": [{"from": "free CH4's C bonded to 4 H", "eV": {"r²SCAN": -0.5, "HSE06": -0.44, "RPBE": -0.59, "PBEsol": -0.47}, "initial-state_part_in_r²SCAN_eV": 0.56, "final-state_part_in_r²SCAN_eV": -1.06}], "in_r²SCAN": {"bader_charge_without_and_with_the_hole_e": [0.07, -1.09]}}], "agreement_of_the_functionals": {"shifts_whose_sign_they_agree_on": 5, "shifts_whose_sign_they_disagree_on": 0, "other_shifts_within_0.1_eV_of_zero_in_one_or_more": 1, "their_mean_span": "0.21 eV, or 19% of the shifts' mean size"}, "structure": {"about": "In Å. The atoms with lines are numbered.", "atoms": ["Cu1 0.00 0.00 0.00", "C2 -4.22 -0.60 2.88", "C3 -3.88 0.65 2.07", "N4 -2.69 0.43 1.25", "C5 -2.79 0.10 -0.04", "C6 -4.15 -0.14 -0.65", "Cu -1.03 0.48 2.10", "C 3.21 1.04 -0.77", "C 2.85 -0.21 0.03", "C 2.60 -1.40 -0.88", "N 1.66 0.03 0.85", "C 1.76 0.37 2.14", "C 3.12 0.61 2.75", "N 0.66 0.51 2.88", "C 0.75 0.80 4.31", "C 0.56 2.29 4.57", "C -0.31 -0.01 5.06", "H 4.08 0.86 -1.41", "H 3.42 1.89 -0.12", "H 2.37 1.31 -1.41", "H 3.70 -0.48 0.67", "H 2.34 -2.28 -0.31", "H 1.77 -1.19 -1.56", "H 3.49 -1.61 -1.49", "H 3.53 -0.31 3.18", "H 3.83 0.97 2.01", "H 3.07 1.35 3.54", "H 1.72 0.49 4.71", "H 1.33 2.88 4.06", "H 0.60 2.52 5.64", "H -0.41 2.61 4.18", "H -1.31 0.27 4.72", "H -0.24 0.17 6.13", "H -0.17 -1.08 4.87", "C -3.65 1.84 2.99", "N -1.69 -0.02 -0.78", "C -1.78 -0.29 -2.22", "C -1.60 -1.78 -2.49", "C -0.72 0.52 -2.95", "H -5.10 -0.44 3.51", "H -4.42 -1.45 2.22", "H -3.37 -0.86 3.51", "H -4.74 0.91 1.44", "H -3.41 2.74 2.42", "H -2.81 1.64 3.67", "H -4.54 2.04 3.60", "H -4.58 0.79 -1.05", "H -4.85 -0.53 0.08", "H -4.10 -0.85 -1.47", "H -2.75 0.03 -2.61", "H -2.37 -2.37 -2.00", "H -1.64 -2.00 -3.57", "H -0.63 -2.12 -2.11", "H 0.28 0.23 -2.62", "H -0.78 0.35 -4.03", "H -0.84 1.59 -2.75"]}, "run_times": ["the ground state of a molecule in VASP, in PBEsol and then RPBE and then r²SCAN and then HSE06 (56 atoms): 797 s on 16 vCPUs (AMD EPYC).", "a core hole of a molecule in VASP, in PBEsol and then RPBE and then r²SCAN and then HSE06, 6 runs (56 atoms): 534 to 840 s each on 16 vCPUs (AMD EPYC, Intel Xeon)."]}